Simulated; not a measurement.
{"formula": "C15H14BrN3O4", "space_group": "P2_1", "property": "electric field gradients and quadrupole couplings", "method": {"name": "r²SCAN+rVV10", "program": "dft", "known_error": "In our tests on 74 crystals, 83 quadrupole couplings of various elements lay typically 10% from the measured ones, and within 25% four times in five, though small ones can be far off."}, "notes": ["The gradients are for atoms at rest. Vzz is the tensor's principal value of largest size. A coupling is the size of eQVzz/h, for the isotope's tabulated quadrupole moment Q (Stone, IAEA, INDC(NDS)-0833, 2021). A site's number counts its element's sites in the structure's order.", "Our tests had no ²H, and no ¹⁴N in a molecule. Where water or a CH₃, NH₃ or NH₄ group turns, a measured coupling is an average, and can be far smaller.", "The remaining notes are on the crystal's structure and ground state.", "In a crystal of molecules, the gap in r²SCAN+rVV10 was typically 35 to 45% narrower than by G₀W₀ in our tests."], "caution": "Some of these results are doubtful; see the notes after them.", "values": {"sites": {"C1": {"Vzz_1e21_V_per_m2": 3.59, "asymmetry": 0.46}, "C2": {"Vzz_1e21_V_per_m2": -3.54, "asymmetry": 0.5}, "C3": {"Vzz_1e21_V_per_m2": 2.93, "asymmetry": 0.7}, "C4": {"Vzz_1e21_V_per_m2": 2.55, "asymmetry": 0.21}, "C5": {"Vzz_1e21_V_per_m2": 3.02, "asymmetry": 0.2}, "C6": {"Vzz_1e21_V_per_m2": 2.34, "asymmetry": 0.49}, "C7": {"Vzz_1e21_V_per_m2": 3.25, "asymmetry": 0.69}, "C8": {"Vzz_1e21_V_per_m2": 3.76, "asymmetry": 0.09}, "C9": {"Vzz_1e21_V_per_m2": -2.85, "asymmetry": 0.83}, "C10": {"Vzz_1e21_V_per_m2": -2.64, "asymmetry": 0.32}, "C11": {"Vzz_1e21_V_per_m2": 4.37, "asymmetry": 0.11}, "C12": {"Vzz_1e21_V_per_m2": 3.22, "asymmetry": 0.07}, "C13": {"Vzz_1e21_V_per_m2": 3.45, "asymmetry": 0.36}, "C14": {"Vzz_1e21_V_per_m2": 2.32, "asymmetry": 0.69}, "C15": {"Vzz_1e21_V_per_m2": 4.52, "asymmetry": 0.05}, "H1": {"Vzz_1e21_V_per_m2": 2.77, "asymmetry": 0.09, "isotope": "2H", "quadrupole_coupling_size_MHz": 0.191, "highest_NQR_line_MHz": 0.148}, "H2": {"Vzz_1e21_V_per_m2": 2.98, "asymmetry": 0.06, "isotope": "2H", "quadrupole_coupling_size_MHz": 0.206, "highest_NQR_line_MHz": 0.157}, "H3": {"Vzz_1e21_V_per_m2": 2.96, "asymmetry": 0.06, "isotope": "2H", "quadrupole_coupling_size_MHz": 0.205, "highest_NQR_line_MHz": 0.157}, "H4": {"Vzz_1e21_V_per_m2": 2.49, "asymmetry": 0.06, "isotope": "2H", "quadrupole_coupling_size_MHz": 0.172, "highest_NQR_line_MHz": 0.132}, "H5": {"Vzz_1e21_V_per_m2": 2.43, "asymmetry": 0.03, "isotope": "2H", "quadrupole_coupling_size_MHz": 0.168, "highest_NQR_line_MHz": 0.128}, "H6": {"Vzz_1e21_V_per_m2": 2.82, "asymmetry": 0.06, "isotope": "2H", "quadrupole_coupling_size_MHz": 0.195, "highest_NQR_line_MHz": 0.149}, "H7": {"Vzz_1e21_V_per_m2": 2.88, "asymmetry": 0.03, "isotope": "2H", "quadrupole_coupling_size_MHz": 0.199, "highest_NQR_line_MHz": 0.151}, "H8": {"Vzz_1e21_V_per_m2": 2.67, "asymmetry": 0.04, "isotope": "2H", "quadrupole_coupling_size_MHz": 0.185, "highest_NQR_line_MHz": 0.14}, "H9": {"Vzz_1e21_V_per_m2": 2.77, "asymmetry": 0.05, "isotope": "2H", "quadrupole_coupling_size_MHz": 0.191, "highest_NQR_line_MHz": 0.146}, "H10": {"Vzz_1e21_V_per_m2": 2.59, "asymmetry": 0.18, "isotope": "2H", "quadrupole_coupling_size_MHz": 0.179, "highest_NQR_line_MHz": 0.142}, "H11": {"Vzz_1e21_V_per_m2": 2.79, "asymmetry": 0.08, "isotope": "2H", "quadrupole_coupling_size_MHz": 0.193, "highest_NQR_line_MHz": 0.149}, "H12": {"Vzz_1e21_V_per_m2": 2.68, "asymmetry": 0.09, "isotope": "2H", "quadrupole_coupling_size_MHz": 0.185, "highest_NQR_line_MHz": 0.143}, "H13": {"Vzz_1e21_V_per_m2": 2.74, "asymmetry": 0.08, "isotope": "2H", "quadrupole_coupling_size_MHz": 0.189, "highest_NQR_line_MHz": 0.146}, "H14": {"Vzz_1e21_V_per_m2": 2.59, "asymmetry": 0.1, "isotope": "2H", "quadrupole_coupling_size_MHz": 0.179, "highest_NQR_line_MHz": 0.139}, "O1": {"Vzz_1e21_V_per_m2": -21.9, "asymmetry": 0.71, "isotope": "17O", "quadrupole_coupling_size_MHz": 13.6, "highest_NQR_line_MHz": 3.76}, "O2": {"Vzz_1e21_V_per_m2": -18.7, "asymmetry": 0.94, "isotope": "17O", "quadrupole_coupling_size_MHz": 11.6, "highest_NQR_line_MHz": 3.09}, "O3": {"Vzz_1e21_V_per_m2": -15.1, "asymmetry": 0.04, "isotope": "17O", "quadrupole_coupling_size_MHz": 9.34, "highest_NQR_line_MHz": 2.8}, "O4": {"Vzz_1e21_V_per_m2": -22.3, "asymmetry": 0.59, "isotope": "17O", "quadrupole_coupling_size_MHz": 13.8, "highest_NQR_line_MHz": 3.9}, "N1": {"Vzz_1e21_V_per_m2": -4.32, "asymmetry": 0.08, "isotope": "14N", "quadrupole_coupling_size_MHz": 2.14, "highest_NQR_line_MHz": 1.64}, "N2": {"Vzz_1e21_V_per_m2": -2.37, "asymmetry": 0.37, "isotope": "14N", "quadrupole_coupling_size_MHz": 1.17, "highest_NQR_line_MHz": 0.986}, "N3": {"Vzz_1e21_V_per_m2": -6.1, "asymmetry": 0.5, "isotope": "14N", "quadrupole_coupling_size_MHz": 3.02, "highest_NQR_line_MHz": 2.64}, "Br": {"Vzz_1e21_V_per_m2": 6.08, "asymmetry": 0.6, "Vzz_axis": "towards a neighbouring H", "isotope": "79Br", "quadrupole_coupling_size_MHz": 45.4, "highest_NQR_line_MHz": 24.0}}}, "structure": {"cell": {"a": 7.204, "b": 12.93, "c": 7.953, "beta": 104.05}, "sites": [["C", "2a", 0.0987, -0.0016, 0.353], ["C", "2a", 0.104, 0.1237, 0.5947], ["C", "2a", 0.1167, 0.489, 0.729], ["C", "2a", 0.162, 0.1429, 0.7693], ["C", "2a", 0.1536, 0.4068, 0.024], ["C", "2a", 0.1622, 0.495, 0.9257], ["C", "2a", 0.1956, 0.8923, 0.3676], ["C", "2a", 0.2035, 0.409, 0.2042], ["C", "2a", 0.228, 0.5854, 0.0181], ["C", "2a", 0.2347, 0.9549, 0.6402], ["C", "2a", 0.2553, 0.0655, 0.8813], ["C", "2a", 0.2707, 0.5, 0.2908], ["C", "2a", 0.2859, 0.5888, 0.1976], ["C", "2a", 0.2919, 0.9699, 0.8179], ["C", "2a", 0.374, 0.3785, 0.7081], ["H", "2a", 0.0312, 0.1789, 0.499], ["H", "2a", 0.1044, 0.3355, 0.9575], ["H", "2a", 0.1347, 0.2184, 0.8158], ["H", "2a", 0.1687, 0.0536, 0.2842], ["H", "2a", 0.1898, 0.5527, 0.6803], ["H", "2a", 0.1932, 0.3388, 0.2756], ["H", "2a", 0.3133, 0.5034, 0.4308], ["H", "2a", 0.3035, 0.0819, 1.0191], ["H", "2a", 0.3372, 0.6606, 0.2624], ["H", "2a", 0.343, 0.8072, 0.5897], ["H", "2a", 0.3636, 0.908, 0.8998], ["H", "2a", 0.4013, 0.3163, 0.6247], ["H", "2a", 0.4271, 0.3557, 0.8432], ["H", "2a", 0.447, 0.4494, 0.6845], ["O", "2a", 0.1051, 0.7032, 0.8015], ["O", "2a", 0.1717, 0.3941, 0.667], ["O", "2a", 0.208, 0.8356, 0.2503], ["O", "2a", 0.3733, 0.7393, 0.9844], ["N", "2a", 0.1389, 0.03, 0.5352], ["N", "2a", 0.2369, 0.6828, 0.9284], ["N", "2a", 0.2649, 0.8731, 0.5422], ["Br", "2a", 0.4722, 0.1663, 0.3572]], "relaxed_in": "r²SCAN+rVV10", "starting_structure": "a measured one from the Crystallography Open Database"}, "ground_state": {"method": "r²SCAN+rVV10", "program": "dft", "energy_above_hull_meV_per_atom": 327, "magnetic_order": "none"}, "notes_on_the_results": {"notes": ["By Löwdin's projections, Br's p orbital along the axis of Vzz holds 1.85 electrons, and the two across it 1.93 each on average. These counts move charge from anions to cations, so they compare only between sites with like neighbours, and to about 0.03 electron. In our tests an imbalance of under 0.2 electron followed the gradient poorly.", "Where the asymmetry is near 1, Vzz's sign and axis say little."]}, "run_times": {"this_property": ["r²SCAN+rVV10 single point with electric field gradients (74 atoms, 60 k-points): 46 s on 16 vCPUs (Intel Xeon).", "r²SCAN+rVV10 single point (74 atoms, 60 k-points): 58 s on 16 vCPUs (AMD EPYC).", "Together these used 28 vCPU-minutes."]}}